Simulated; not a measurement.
{"formula": "V4Co2N", "space_group": "Fd-3m", "property": "vacancy", "of": {"defect": "Co vacancy", "charge": 0}, "method": {"name": "r²SCAN supercell, relaxed in a fixed cell", "program": "dft", "known_error": "In 25 pure metals the vacancy's energy was 0.3 eV from the measured one on average and up to 1.1 eV off; no alloy or metallic compound was checked, and of magnetic compounds only two oxides, whose O vacancies were 0.3 and 0.9 eV too high."}, "notes": ["It is in a ferromagnetic supercell of 112 atoms that repeats every 10.8 Å.", "In the compound the chemical potential of Co is at most its element's, and wherever it is lower, the vacancy costs less by as much.", "The remaining notes are on the crystal's structure and ground state.", "r²SCAN can give a metal moments that are too large, or that the real one lacks, and can choose the wrong order."], "structure": {"origin_choice": 2, "cell": {"a": 10.775}, "sites": [["V", "16c", 0, 0, 0], ["V", "48f", 0.4396, 0.125, 0.125], ["Co", "32e", 0.2083, 0.2083, 0.2083], ["N", "16d", 0.5, 0.5, 0.5]], "relaxed_in": "r²SCAN", "starting_structure": "a calculated one from the Materials Project"}, "values": {"formation_energy_with_its_atom_put_in_its_element_eV": 1.31, "the_same_with_no_atom_moved_eV": 1.85, "element_as": "ferromagnetic fcc Co (space group Fm-3m, lower in r²SCAN than its usual form)", "change_of_net_moment_muB": -1.6}, "ground_state": {"method": "r²SCAN", "program": "dft", "energy_above_hull_meV_per_atom": 3, "magnetic_order": "ferromagnetic"}, "notes_on_the_results": {"notes": ["Relaxing moves the nearest atoms: 9 V by between 0.22 Å inwards and 0.06 Å outwards; 3 Co by 0.05 Å outwards.", "A learned potential (PET-OMat) gave DFT its first guess, and found no other low minimum by pushing the atoms around this vacancy."]}, "run_times": {"this_property": ["Choice of a supercell: 2 s on 16 vCPUs (AMD EPYC).", "The learned potential PET-OMat, relaxations of a supercell with a vacancy (111 atoms, 1 defect position): 42 s on 16 vCPUs (AMD EPYC).", "r²SCAN relaxation in a fixed cell, 2 runs (3×3×3 k-mesh, spin-polarised, 5 steps): 3.6 min (112 atoms) and 4.5 min (111 atoms) on 16 vCPUs (AMD EPYC).", "r²SCAN single point, 3 runs (spin-polarised): from 28 s (28 atoms, 8×8×8 k-mesh) to 9.4 min (111 atoms, 128 k-points) on 16 vCPUs, summing to 13 min.", "r²SCAN single point (28 atoms, 108 k-points, spin-polarised): 38 s on 4 vCPUs (AMD EPYC).", "Together these used 5.8 vCPU-hours.", "Its runs, timed or not, include those on the perfect crystal, but not any shared ones behind its element's energy."]}}